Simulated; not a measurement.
{"what": "Modifying a surface, as before an etch: added H, on bare Pt(111)", "coverage": "12 H atoms in the cell, which is 15.0 per nm², or 1 for each (1×1) cell of the unreconstructed face", "series": "The coverage changes, through 1, 3, 4, 6, 9, 12, 18 and 24 in the cell.", "method": "Plane-wave PAW DFT in our DFT code, with a smooth cutoff centred on 570 eV, a shifted 4×4 mesh, a dipole correction, and Gaussian smearing of 0.2 eV, extrapolated to zero. Slabs and gases were relaxed in r²SCAN+rVV10. RPBE and rev-vdW-DF2 are single points on the r²SCAN+rVV10 structures and lattice, and of those only rev-vdW-DF2 has dispersion. The cell keeps the untreated lattice, so a modified layer can be strained. Energies have no zero-point, thermal or spin–orbit terms, and none is a barrier. Each slab's energy had a search for lower electronic states, spin-polarised ones included. Each gas is the lowest of a few shapes, in each functional's own lowest spin, which needn't be the measured ground state.", "starting_surface": "Pt₆₀, over 80.1 Å². The slab was cut from the bulk crystal, with 5 atomic layers. The lowest 2 are held at the bulk's places.", "search": "Basin hopping with short anneals, on the learned potentials PET-MAD-XS and PET-MAD-S (1.6), which have no spin, tried 28,465 structures, with the added atoms on the surface, in its bonds and beneath it. The lowest structures at a lower coverage (repeated at other sites) were also tried here, first on a learned potential. The structure shown was missed by this coverage's own search, and made by repeating a lower coverage's changes at other sites. The surface's own atoms could move, but none was added or lost. A structure didn't count if a molecule had come off (but for a hydride that hydrogen bonds hold), if two like added atoms had bonded, if one lay among the held atoms, or if it stood over 6 Å above the starting top. DFT calculated 17 of them and relaxed 11, with PET-MAD-S choosing the optimiser's steps. The lowest in this cell needn't be the real surface's form, nor one that it can reach.", "known_errors": "This kind's check against measurements passed for structures, and missed for energies and levels. In r²SCAN+rVV10, 25 bond lengths of adatoms on metals, Si and Ge were off by a mean 1.3% (0.03 Å), and the commonest site was right in all 30 layers, though for I on Ni(100) the lowest structure was a rebuilt one, and not the measured overlayer. It overbound H, O, Cl and I on metals by a mean 12% of the bond to the free atom (0.41 eV in 14 cases, against a mark of 8%), and by 28% in the four with a halogen. On those 14, rev-vdW-DF2 erred by 12% and RPBE by 5%. They take the lowest calculated coverage, which can be below the measured one. In r²SCAN+rVV10, eight changes of a work function, ionisation energy or electron affinity were off by a mean 38% (0.51 eV, against a mark of 25%), and 11 of 12 measured signs were right. The largest error was 87% (2.6 eV), for O on diamond, where the search found a rebuilt layer that the real surface needn't have. Against nine measured enthalpies of reactions among main-group gases, the bare electronic energies were off by a mean 2% (0.16 eV) in r²SCAN+rVV10, 8% in RPBE, 5% in rev-vdW-DF2 and 2% in HSE06. Against four of tungsten's fluorides, which also lack spin–orbit coupling, r²SCAN+rVV10 overbound by a mean 7% (0.9 eV). Removal energies haven't been checked against measurements, and aren't etch rates. They can jump by several eV between coverages, with how well the hole heals. Of about 1,600 whose remaining atoms another calculation also reached, a fifth were over 10% lower with the rest in its lowest known form. RPBE's removal energies can be far below the others'. In one test each on Si, TiN and HfO₂, relaxing the slabs in RPBE at its own volume raised them by 1, 5 and 19% (up to 0.65 eV), which closed under a fifth of that difference. A second search, twice as hard and from another seed, ended over 0.05 eV a cell above or below the first in 3 of 78 plain overlayers, and in 33 of 76 rebuilt layers. Those 33 differed by a median 3% of the mean reaction energy (0.04 eV), and four by over 10%. On the same structures and one k-point, VASP differed from our DFT code by a mean 0.7% in both 173 reaction energies (0.01 eV) and 100 removal energies (0.03 eV).", "doubts": ["Some of these results are doubtful; see the notes after them."], "lowest_structure_in_r²SCAN+rVV10": "The added atoms lie on the surface, and break none of its back bonds.", "reaction_energies_eV (negative is downhill)": [{"reaction": "1/2 H₂(g) → H(surface)", "mean_from_the_starting_surface": {"r²SCAN+rVV10": -0.54, "RPBE": -0.3, "rev-vdW-DF2": -0.44}, "methods_on_its_sign": "they agree", "mean_from_9_to_12_in_the_cell": {"r²SCAN+rVV10": -0.49, "RPBE": -0.24, "rev-vdW-DF2": -0.39}}, {"reaction": "H(g) → H(surface)", "mean_from_the_starting_surface": {"r²SCAN+rVV10": -2.87, "RPBE": -2.59, "rev-vdW-DF2": -2.87}, "methods_on_its_sign": "they agree"}], "taking_off_an_atom": {"about": "The energy to take one atom of the surface into the gas, alone or with ligands from within 5 Å. PET-MAD-S ranked up to 12 unlike atoms that have enough within that reach, mostly with only their own and the nearest others, and DFT relaxed what the easiest of those left behind. That had no further search, so each value is an upper bound on its reaction's energy in this cell. A lone atom was taken from a modified site. Bonds and moves are net changes, since a like atom can drop into the hole. Only these products were tried.", "from_this_surface": [{"leaves_as": "PtH(g)", "its_unpaired_electrons_in_r²SCAN+rVV10": 1, "energy_eV": {"r²SCAN+rVV10": 6.28, "RPBE": 4.64, "rev-vdW-DF2": 5.88}, "methods_on_the_sign": "they agree", "bonds_cut": {"Pt–Pt": 9}, "its_ligands": "It had 1 of its 1 ligand already.", "atoms_tried": 1, "largest_move_of_the_rest_Å": 0.22}], "from_the_starting_surface": [{"leaves_as": "Pt(g)", "its_unpaired_electrons_in_r²SCAN+rVV10": 2, "energy_eV": {"r²SCAN+rVV10": 7.4, "RPBE": 5.82, "rev-vdW-DF2": 7.03}, "methods_on_the_sign": "they agree", "bonds_cut": {"Pt–Pt": 9}, "atoms_tried": 1, "largest_move_of_the_rest_Å": 0.11, "doubts": ["Some of these results are doubtful; see the notes after them."], "notes_on_the_results": {"doubts": ["It's magnetic in r²SCAN+rVV10 (11.0 μB over all atoms) but hardly or not at all in RPBE, so that may be r²SCAN's known excess of magnetism."]}}]}, "the_modified_layer": {"about": "All in r²SCAN+rVV10, as means over each group. For the surface's own atoms, two numbers are the values before and after the modification. Bonds are judged by distance. A back bond joins two of the starting surface's atoms, other than H and terminal groups, and counts as broken once it's 25% longer or another atom has gone into it. ICOHP (more negative for a stronger covalent bond, and not a bond energy) and the bond order ICOBI come from our DFT code's own, still provisional projection, and compare only between bonds of the same elements. Bader's charges are left out where their basins are in doubt. Löwdin's depend on the projection, and show only trends.", "added_atoms": [{"atoms": "12 H, bonded to 1 Pt", "height_over_those_Å": 1.54, "Bader_charge_e": 0.03, "Löwdin_charge_e": -0.04, "H–Pt": {"length_Å": 1.544, "ICOHP_eV": -3.85, "ICOBI": 0.64}}], "lowest_and_highest_added_atom_over_the_starting_top_Å": [1.66, 1.66], "mean_distance_to_the_nearest_like_added_atom_Å": {"H": 2.78}, "the_surface's_atoms": [{"atoms": "12 Pt, bonded to 1 H of the added atoms", "rise_Å": 0.12, "Bader_charge_e": [-0.05, 0.03], "change_of_Löwdin_charge_e": 0.15, "size_of_the_Hirshfeld_moment_μB": [0.18, 0], "back_bonds_an_atom": {"before": 9.0, "kept": 9.0}, "kept_back_bonds": {"to": "Pt", "length_Å": [2.782, 2.799], "ICOHP_eV": [-1.08, -0.99], "ICOBI": [0.184, 0.151]}}], "broken_back_bonds_in_the_cell": 0, "the_cell's_net_and_summed_absolute_moments_μB": {"before": [14.55, 14.5]}}, "levels_eV": {"work_function_before_and_after": {"r²SCAN+rVV10": [5.79, 5.14], "RPBE": [5.5, 4.89], "rev-vdW-DF2": [5.93, 5.17]}, "its_change": {"r²SCAN+rVV10": -0.65, "RPBE": -0.61, "rev-vdW-DF2": -0.75}}, "other_structures": {"others_that_r²SCAN+rVV10_relaxed_to_within_0.01_to_0.2_eV_a_cell": 0, "some_with_other_sites_or_bonds (which needn't be the next lowest)": [{"r²SCAN+rVV10_energy_above_this_one_eV_a_cell": 0.71, "added_atoms": "12 H bonded to 1 Pt. Broken bonds of the surface's own: 12. New ones: 12."}, {"r²SCAN+rVV10_energy_above_this_one_eV_a_cell": 0.73, "added_atoms": "7 H bonded to 1 Pt; 5 H bonded to 3 Pt, in an fcc hollow. Broken bonds of the surface's own: 0."}]}, "structure": {"about": "Relaxed in r²SCAN+rVV10, in Cartesian Å, and without its 36 deepest atoms.", "cell": [[9.615, 0.0, 0.0], [-4.807, 8.327, 0.0], [0.0, 0.0, 29.0]], "added": ["H 1.61 0.00 12.71", "H 4.01 6.94 12.71", "H -0.80 1.39 12.71", "H -0.80 6.94 12.71", "H 4.01 1.39 12.71", "H -3.20 5.56 12.71", "H 1.61 5.55 12.71", "H 6.41 0.00 12.71", "H 6.41 2.78 12.71", "H 1.61 2.78 12.71", "H -0.80 4.17 12.71", "H 4.01 4.17 12.71"], "others": ["Pt 1.60 0.00 11.17", "Pt -0.80 1.39 11.17", "Pt 4.01 6.94 11.17", "Pt -3.20 5.55 11.17", "Pt -0.80 6.94 11.17", "Pt -0.80 4.16 11.17", "Pt 1.60 2.78 11.17", "Pt 1.60 5.55 11.17", "Pt 6.41 0.00 11.17", "Pt 4.01 1.39 11.17", "Pt 6.41 2.78 11.17", "Pt 4.01 4.16 11.17", "Pt -1.60 8.33 8.82", "Pt 5.61 1.39 8.82", "Pt -4.01 6.94 8.82", "Pt 0.80 1.39 8.82", "Pt -1.60 5.55 8.82", "Pt 0.80 6.94 8.82", "Pt 3.21 8.33 8.82", "Pt -1.60 2.77 8.82", "Pt 0.80 4.16 8.82", "Pt 3.21 2.77 8.82", "Pt 3.21 5.55 8.82", "Pt 5.61 4.16 8.82"]}, "notes_on_the_results": {"doubts": ["Of the starting surface: It's magnetic in r²SCAN+rVV10 (14.5 μB over all atoms) but hardly or not at all in RPBE, so that may be r²SCAN's known excess of magnetism."]}, "run_times": ["r²SCAN+rVV10 relaxation of the starting surface in our DFT code, with other functionals' single points (60 atoms): 2,117 s on 16 vCPUs (AMD EPYC).", "r²SCAN+rVV10 relaxations of a gas in our DFT code, with other functionals' single points, 4 runs (1 to 2 atoms): 29 to 1,195 s each on 8 vCPUs (AMD EPYC).", "relaxations with the treatment undone, on the learned potential PET-MAD-S (1.6): 19 s on 32 vCPUs (Intel Xeon 6975P-C).", "r²SCAN+rVV10 relaxations of the surfaces that products leave behind, in our DFT code, with other functionals' single points, 2 runs (59 to 70 atoms): 1,170 to 1,593 s each on 32 vCPUs (AMD EPYC, AMD EPYC 9755).", "basin hopping on the learned potentials PET-MAD-XS and PET-MAD-S (1.6), 2 runs (72 atoms): 1,508 to 1,985 s each on 16 vCPUs (AMD EPYC).", "r²SCAN+rVV10 relaxations of a coverage's candidates in our DFT code, with other functionals' single points, 2 runs (72 atoms): 1,910 to 5,996 s each on 32 vCPUs (AMD EPYC, AMD EPYC 9755).", "relaxations with a learned potential, and not DFT (72 atoms): 1 s on one shared H100."]}